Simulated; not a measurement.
{"formula": "CsCdAuS2", "space_group": "Cmme", "property": "a U for most anions' p and metals' d shells, and the gap", "method": {"name": "ACBN0, starting from the crystal as relaxed in r²SCAN+rVV10", "program": "Octopus 16.4; Quantum ESPRESSO 7.5", "run_in": "PBEsol+U by ACBN0", "as_run": ["Octopus calculated a U, less its J, for each shell below, from its own orbitals and occupations by ACBN0, self-consistently in PBEsol, without spin or spin–orbit coupling and with no atom moved."], "by_quantity": ["band gap: PBEsol with ACBN0's U's"], "in_general": "ACBN0 gives most anions' p shells and most metals' filled or filling d shells a U, from their Hartree–Fock energy, self-consistently in PBEsol without spin–orbit coupling. Its orbitals aren't orthogonalised, which can change gaps by 1 eV. A magnet starts from its ground state's order, and its orbitals' states aren't searched. On 67 crystals, four magnetic, our tests missed measured gaps by 0.5 eV on average, and by up to 2.4. Octopus calculates the U's and the bands, and Quantum ESPRESSO checks the gap with the same U's. Our own scripts read the gaps from them."}, "notes": ["Octopus calculated a U, less its J, for each shell below, from its own orbitals and occupations by ACBN0, self-consistently in PBEsol, without spin or spin–orbit coupling and with no atom moved.", "Hubbard U: Au 5d 5.80, Cd 4d 12.34 and S 3p 2.44 eV. No other shell gets one. A state counts towards a U by its share on that shell, so the U is smaller, often by half, where the shell's band mixes with another.", "The band edges were sought on the k-mesh, and at the ground state's own edges and nearest valleys."], "values": {"band_gap_by_ACBN0_in_eV": 2.79, "mean_U_of_the_most_electronegative_anion's_p_shell_by_ACBN0_in_eV": 2.4}, "structure": {"cell": {"a": 6.532, "b": 13.949, "c": 6.056}, "sites": [["Cs", "4g", 0, 0.25, 0.2713], ["Cd", "4a", 0.25, 0, 0], ["Au", "4d", 0, 0, 0.5], ["S", "8m", 0, 0.1103, 0.7869]], "relaxed_in": "r²SCAN+rVV10", "starting_structure": "a measured one from the Crystallography Open Database"}, "notes_on_the_results": {"notes": ["Band gap: those U's give 2.79 eV (Quantum ESPRESSO, which checks it, gives 2.79 eV). It is indirect, and the least direct one is 3.10 eV. In plain PBEsol, on the same structure, the gap is 2.06 eV."]}, "run_times": {"this_calculation": ["Octopus, PBEsol ACBN0 self-consistent DFT+U ground state with a second run without U (10 atoms, 16 k-points, 36×40×46 real-space grid): 15 min on 16 vCPUs (AMD EPYC)."]}}